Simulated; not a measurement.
{"step": "cyclo[CH(SiH2)CHCHCHCH]* → (Cp)* + SiH2*", "abbreviations": {"Cp": "cyclopentadienyl, C5H5"}, "face": "PtSi(011)", "about": "Part of a network of reactions for the thermal atomic layer deposition of PtSi on itself. The slab was cut from the crystal at rev-vdW-DF2's lattice (a = 5.657, b = 3.626, c = 5.967 Å), and is 8.2 Å thick, with its lowest 50% of atoms held and Si outermost. In rev-vdW-DF2 it had the lowest surface energy of 37 endings of 9 low-index faces that aren't polar, each in its smallest cell, at chemical potentials midway between those of the film's equilibria with its two neighbouring solids. In rev-vdW-DF2's tests of this slab with Cl, CO and an adatom, a finer k-mesh than the energies' moved an energy of adsorption by up to 0.02 eV (1.4%), and more held layers by 0.11 eV (9.7%), where the percentages are of those energies' mean size.", "method": "Plane-wave PAW DFT in our DFT code. rev-vdW-DF2 made the structures and vibrations, from starts that learned potentials proposed, and r²SCAN+rVV10, optB88-vdW and RPBE are single points on those structures. optB88-vdW is close kin to rev-vdW-DF2, so their agreement shows little, and RPBE has no dispersion, so it binds large fragments too weakly. A star marks what is adsorbed. Each fragment is alone in its cell on a clean face, where a film that grows is crowded and rough. Energies are electronic, with no zero-point energy unless they say so. The slab is Pt48Si48, with its lowest 48 atoms held, in a cell of 1.58 nm² by 25 Å, with a dipole correction. Its k-mesh is 2×2 shifted for structures and 2×2 shifted for energies, which are extrapolated from a Gaussian smearing of 0.2 eV. Each energy had a search for lower electronic states. rev-vdW-DF2's also tested for a magnet, and the other methods have spin only where it found one. Wavenumbers are with the slab held still, so by the reduced mass the stretch of a bond to one of its atoms is too low, by up to about half where that atom is much the lighter. Reactants and products are each at their lowest found, and apart, from runs that aren't among those timed here. Atoms count as bonded within 1.22 times the sum of their covalent radii plus 0.1 Å, and hollows of different stacking aren't told apart.", "search": "The learned potential PET-MAD began 18 scans and 40 guesses with the bonds half made, and refined the lowest, which it also tried at 24 other places. Another learned potential climbed from 32 copies of the lowest tops. DFT tried 4 of the lowest paths, and a lower one may exist. Moves between sites and conformers are taken to be faster than the step. One calculator jumped between all these structures, which is the likely cause of any warning on its trajectory's energy.", "known_errors": ["Against 15 barriers of small molecules on Ru, Rh, Ir and NiAl, derived from measurements (three are those of functionals that match molecular beams, one of them RPBE), the mean absolute error was 0.41 eV (46% of the mean size) in rev-vdW-DF2, 0.50 (55%) in r²SCAN+rVV10, 0.35 (39%) in optB88-vdW and 0.16 (18%) in RPBE. On average rev-vdW-DF2 put the 7 from the gas 0.56 eV (77%) too low, the 5 splittings on the surface 0.29 eV (31%) too low and the 3 recombinations 0.28 eV (22%) too high. In rev-vdW-DF2, 29 differences between them of over 0.2 eV (0.87 on average) were 58% off, and 86% had the right sign. So rev-vdW-DF2 missed our pass mark (0.2 eV and 25%, with differences under 50% off and 85% right in sign). RPBE met it. Trends between faces are barely tested. No measured case had a halogen, a precursor or a large ligand, or was on Mo or a silicide.", "A random 162 steps were searched again on PET-MAD alone, about three times as hard and from another seed. In rev-vdW-DF2 its top was over 0.1 eV lower (about 14% of a typical barrier) in 24, and that much higher in 11. Only 10 of the lower ones were converged saddles that lead to the products, and those were at most 0.5 eV lower.", "As a test of the program alone, VASP made r²SCAN+rVV10 single points on the same structures for 1099 steps of smaller fragments without spin. Its barriers differed from our DFT code's by a mean 0.004 eV (0.6% of their mean size), and by at most 0.03."], "outcome": "The top is a saddle that was converged on DFT's forces, with a negative curvature along its mode. DFT relaxations from its two sides gave the structures before and after it. Those could stop at 0.05 eV/Å, so either may be a shelf and no true minimum.", "top_above_the_reactants_eV": {"rev-vdW-DF2": 1.19, "r²SCAN+rVV10": 1.31, "optB88-vdW": 1.17, "RPBE": 0.93, "range": "0.38 eV, 33% of their mean size (0.14 eV without RPBE)"}, "reaction_energy_eV": {"rev-vdW-DF2": 0.55, "r²SCAN+rVV10": 0.49, "optB88-vdW": 0.63, "RPBE": 0.41, "range": "0.22 eV, 42% of their mean size (0.14 eV without RPBE)", "signs": "agree"}, "rates": {"about": "By transition-state theory, at kT/h over the highest in free energy of the top and the two sides, with no tunnelling, diffusion or count of equivalent paths. Where two fragments meet, a constant is per site, and is to be multiplied by both coverages. The adsorbate's atoms vibrate harmonically on a rigid slab, with imaginary modes and those under 50 cm⁻¹ raised to that, which understates the entropy of what is loosely bound.", "°C": [200, 300, 400], "forward": {"rev-vdW-DF2_zero_point_change_to_the_top_eV": -0.04, "rev-vdW-DF2_prefactor_over_the_top_at_300_°C_per_s": "6.3e+13", "log10_rate_constant_per_s": {"rev-vdW-DF2": [1.5, 3.7, 5.3], "r²SCAN+rVV10": [0.2, 2.6, 4.4], "optB88-vdW": [1.7, 3.9, 5.4], "RPBE": [4.2, 6.0, 7.2], "range": [4.0, 3.4, 2.8], "range_without_RPBE": [1.5, 1.3, 1.0]}}, "backward": {"rev-vdW-DF2_zero_point_change_to_the_top_eV": 0.01, "rev-vdW-DF2_prefactor_over_the_top_at_300_°C_per_s": "2.3e+13", "log10_rate_constant_per_s": {"rev-vdW-DF2": [6.4, 7.7, 8.5], "r²SCAN+rVV10": [4.5, 6.1, 7.2], "optB88-vdW": [7.4, 8.5, 9.2], "RPBE": [7.6, 8.6, 9.4], "range": [3.1, 2.5, 2.2], "range_without_RPBE": [2.9, 2.4, 2.0]}}}, "in_rev-vdW-DF2": {"apart": {"cyclo[CH(SiH2)CHCHCHCH]*": "Si to 1 Pt; C to 1 Si (×2)", "(Cp)*": "C to 1 Si (×2); C to 1 Pt", "SiH2*": "Si to 1 Pt and 1 Si"}, "along_the_path": {"before": {"eV_against_the_top_on_the_structures_mesh": -0.03, "parting_Si1–C4_Å": 2.09, "bonded": "Si to 1 Pt; C to 1 Si"}, "top": {"eV_against_the_top_on_the_structures_mesh": 0.0, "parting_Si1–C4_Å": 2.32, "bonded": "Si to 1 Pt and 1 Si; C to 1 Si"}, "after": {"eV_against_the_top_on_the_structures_mesh": -0.31, "parting_Si1–C4_Å": 3.49, "bonded": "Si to 1 Pt and 1 Si; C to 1 Si"}}, "at_the_top": {"bonds_to_the_slab_Å": {"Si1–Pt(s)": [2.42], "Si1–Si(s)": [2.74], "C6–Si(s)": [1.94]}, "own_bonds_Å": {"Si1–H2": 1.5, "Si1–H3": 1.49, "Si1–C4": 2.32, "C4–C6": 1.51, "C6–C8": 1.48, "C8–C10": 1.37, "C4–C12": 1.4, "C10–C12": 1.43}, "bader_charge_e": -0.07, "bader_charges_e": {"Si1": 1.81, "C4": -0.23, "C6": -0.59, "C8": -0.03, "C10": -0.01, "C12": -0.04}, "work_function_eV": {"clean": 5.07, "with_it": 4.41}, "d_band_centre_of_the_bonded_atoms_when_clean_eV": -3.52, "largest_move_of_a_slab_atom_Å": 0.14, "wavenumbers_cm-1": "143i 46 84 116 149 164 239 265 297 471 534 616 684 718 739 789 810 823 849 879 921 938 969 991 1043 1062 1103 1149 1258 1370 1377 1496 2086 2139 2874 3065 3114 3121 3137", "structure_Å": "Si1 0.00 0.00 1.45; H2 -1.01 0.35 2.50; H3 1.34 0.55 1.80; C4 0.23 -2.15 2.30; H5 -0.83 -2.38 2.14; C6 1.31 -3.08 1.78; H7 0.97 -4.12 1.97; C8 2.49 -2.78 2.63; H9 3.47 -3.23 2.49; C10 2.14 -1.87 3.59; H11 2.80 -1.45 4.36; C12 0.75 -1.55 3.46; H13 0.19 -0.92 4.14; Pt(s) -0.76 -0.12 -0.85; Si(s) -0.56 2.31 0.09; Si(s) 1.72 -3.26 -0.10"}}, "run_times": ["a search for a fragment's poses with the learned potential PET-MAD (109 atoms): 686 s on 16 vCPUs (AMD EPYC).", "a search for a step's saddles with the learned potential PET-MAD (109 atoms): 1,253 s on 16 vCPUs (Intel Xeon).", "rev-vdW-DF2 search for a saddle and its ends in our DFT code, with the learned potential PET-MAD choosing the steps, 2 runs (109 atoms): 782 to 1,372 s each on 16 vCPUs (Intel Xeon).", "rev-vdW-DF2 relaxation of a slab in our DFT code (96 atoms): 43 s on 16 vCPUs (AMD EPYC).", "rev-vdW-DF2 single point on a slab in our DFT code, with a search for lower electronic states, 3 runs (96 to 109 atoms): 25 to 295 s each on 16 vCPUs (AMD EPYC).", "r²SCAN+rVV10 single point on a slab in our DFT code, with a search for lower electronic states, 2 runs (96 to 109 atoms): 137 to 207 s each on 16 vCPUs (AMD EPYC).", "optB88-vdW single point on a slab in our DFT code, with a search for lower electronic states, 2 runs (96 to 109 atoms): 42 to 45 s each on 16 vCPUs (AMD EPYC).", "RPBE single point on a slab in our DFT code, with a search for lower electronic states, 2 runs (96 to 109 atoms): 25 to 91 s each on 16 vCPUs (AMD EPYC, Intel Xeon).", "searches for saddles and their ends with a learned potential, and not DFT (109 atoms): 20 s on one shared H100.", "rev-vdW-DF2 force constants of an adsorbate by finite differences in our DFT code, 3 runs (109 atoms): 587 to 1,040 s each on 16 vCPUs (AMD EPYC, Intel Xeon)."]}